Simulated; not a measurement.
{"formula": "Pb4Ga4GeS12", "space_group": "P-42_1c", "property": "the gap and the moments in a hybrid functional", "method": {"name": "a hybrid functional, starting from the crystal as relaxed in r²SCAN", "program": "dft", "settings": {"hybrid": "PBE0"}, "run_in": "PBE0", "as_run": ["The DFT code calculated the crystal as relaxed in r²SCAN, with no atom moved, in PBE0, which has 25% exact exchange at every range, with the rest of exchange and correlation from PBE."], "in_general": "Bands and any moments are made self-consistent in the hybrid from the ground state's magnetic order, with atoms held and without spin–orbit coupling. The less a crystal screens, the more exact exchange it needs. In our tests against 125 nonmagnetic solids' measured gaps, HSE06 was mostly nearer where PBE0 gave under 5 eV, which averaged 0.5 too wide. PBE0 was nearer above. Beyond 6.5 eV both fell short. The DFT code gives the levels and the moments, and our own scripts find the band edges among them.", "caveats": ["Spin–orbit coupling, which is left out, may narrow this gap. In our tests on 186 insulators with lead, pooled over methods from PBE and r²SCAN to hybrids and G₀W₀, it took 0.3 eV off the gap in the median, and up to 1.4."]}, "notes": ["The DFT code calculated the crystal as relaxed in r²SCAN, with no atom moved, in PBE0, which has 25% exact exchange at every range, with the rest of exchange and correlation from PBE."], "values": {"band_gap_by_PBE0_in_eV": 3.79}, "structure": {"cell": {"a": 12.782, "c": 6.21}, "sites": [["Pb", "8e", 0.0079, 0.3166, 0.4057], ["Ga", "8e", 0.148, 0.764, 0.957], ["Ge", "2a", 0, 0, 0], ["S", "8e", 0.019, 0.6406, 0.9652], ["S", "8e", 0.0923, 0.0966, 0.2294], ["S", "8e", 0.1898, 0.7943, 0.3092]], "relaxed_in": "r²SCAN", "starting_structure": "a measured one from the Crystallography Open Database"}, "notes_on_the_results": {"notes": ["Band gap (PBE0): 3.79 eV, indirect, from M to A. The least direct gap is 3.89 eV, at A. Spin–orbit coupling, which is left out, may narrow this gap. In our tests on 186 insulators with lead, pooled over methods from PBE and r²SCAN to hybrids and G₀W₀, it took 0.3 eV off the gap in the median, and up to 1.4. r²SCAN's own gap is 2.68 eV, and its least direct gap is 2.80 eV."]}, "run_times": {"this_calculation": ["PBE0 single point with band energies (42 atoms, 6 k-points, bands at 4 k-points): 58 s on 32 vCPUs (AMD EPYC)."]}}